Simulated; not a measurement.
{"formula": "InAlP2", "space_group": "P-4m2", "property": "a dopant's or impurity's charge states, levels and formation energy", "of": {"defect": "Ca on Al's site"}, "series": ["Guests on Al's site in InAlP2 (P-4m2)", "Ca on Al's site in different crystals"], "results": {"r²SCAN": {"method": {"name": "r²SCAN supercell at one k-point, searched from several starting structures in PBEsol, corrected for its size, and set against HSE06's band edges, with the energies of the states that are stable or nearly so from a larger supercell of 96 atoms", "program": "VASP 6.6.1 for the supercells and the alignment of the band edges, and our DFT code for the host's permittivities, gap in HSE06 and competing phases, with our own scripts for the search, the relaxations and the size correction", "known_error": "As it's run here, 23 levels of single acceptors were 0.20 eV from measured ones on average, or 48% of their mean depth, and mostly too deep. It gave no value for 1 more, which may be the harder ones. The tests of the method as it's run here weren't blind: the calculation, and our rules for which values count, were refined after results on those cases had been seen, though nothing was fitted to them. With earlier builds and no larger supercell, a blind test missed our pass mark on 15 acceptors, whose depths were 0.20 eV from measured ones on average (75% of the mean depth), and mostly too large. Localised holes have come out as much as 0.8 eV too deep, which for Zn in Ga₂O₃ was 108% of the measured depth. Formation energies were checked only for 8 interstitial 3d metals in Si, and were 0.43 eV (16%) from measured ones on average, and mostly too low.", "formation_energies": "They are VASP's, all lowered by 0.02 eV, which is our DFT code's difference from it on single points at a charge of −1, each with its own elements. That is because VASP's PAW files here are lighter."}, "values": {"host_band_gap_in_HSE06_eV": 2.27, "stable_charges": [0, -1], "further_charges_may_be_stable": true, "transition_levels": [{"charges": "0/-1", "rests_on": "the carrier's orbital in the distorted cell without it, which avoids self-interaction", "above_valence_band_eV": 0.3, "below_conduction_band_eV": 1.97}], "formation_energy_with_fermi_level_at_valence_band_top_eV": {"0": 2.29, "-1": 2.59}, "formation_energy_with_fermi_level_in_mid_gap_eV": 1.46, "growth_for_these_energies": {"favours_the_defect": "most", "chemical_potentials_from_elements_at_0_K_eV": {"Ca": -2.4, "Al": -1.25}, "in_equilibrium_with": ["the phases into which the crystal would decompose, in its place", "solid AlP from the Materials Project", "solid Ca₅P₈ from the Materials Project", "solid Ca₃Al₂P₄ from the Materials Project"]}, "unpaired_electrons": {"0": 1, "-1": 0}}, "bader_charges": {"method": "Bader's partition of r²SCAN's density in our DFT code, on VASP's structures and spins, in units of e. They are usually much smaller than formal charges.", "by_the_cell's_charge": {"−1": {"guest": 1.43, "atom_that_it_replaces": 2.2, "nearest_neighbours": [{"element": "P", "count": 4, "mean_charge": -1.52, "in_the_perfect_crystal": -1.59}]}}}, "second_code": {"method": "Our DFT code repeated the stable states in r²SCAN as single points on VASP's structures and spins, with its own PAW files and its own energies of the elements. It then searched each for a lower electronic state, with the spin free and the atoms held. The structures, the band edges, any change in a larger supercell and any hydrogen-like estimate are taken from the first calculation, so those aren't checked. For a localised carrier only the closed shell at its structure was repeated, since its energy is taken from that.", "levels_above_valence_band": {"(0/−1)": {"VASP_eV": 0.3, "dft_eV": 0.29, "difference_as_percent_of_the_gap": -0.5}}, "formation_energy_from_the_elements_in_mid_gap": {"VASP_eV": 0.33, "dft_eV": 0.3, "difference_as_percent": -7.6}, "search_by_charge": {"−1": "It found no state more than 0.05 eV lower."}}}, "HSE06": {"method": {"name": "HSE06 supercell at one k-point, with the atoms relaxed from where r²SCAN left them after a search in PBEsol, and corrected for its size, with r²SCAN's changes of energy in a larger supercell of 96 atoms", "program": "Our DFT code, after the semilocal runs in VASP 6.6.1, with our own scripts for the search, the relaxations and the size correction", "known_error": "As it's run here, 22 levels of single acceptors were 0.12 eV from measured ones on average, or 29% of their mean depth. It gave no value for 2 more, which may be the harder ones. The tests of the method as it's run here weren't blind: the calculation, and our rules for which values count, were refined after results on those cases had been seen, though nothing was fitted to them. It usually binds a localised hole less deeply than the study in r²SCAN does."}, "values": {"host_band_gap_eV": 2.27, "stable_charges": [0, -1], "further_charges_may_be_stable": true, "transition_levels": [{"charges": "0/-1", "above_valence_band_eV": null, "below_conduction_band_eV": null}]}}, "DD-RSH-CAM": {"method": {"name": "DD-RSH-CAM supercell at one k-point, with the atoms relaxed from where r²SCAN left them after a search in PBEsol, and corrected for its size, with r²SCAN's changes of energy in a larger supercell of 96 atoms", "program": "Our DFT code, after the semilocal runs in VASP 6.6.1, with our own scripts for the search, the relaxations and the size correction", "known_error": "As it's run here, 20 levels of single acceptors were 0.53 eV from measured ones on average, or 122% of their mean depth, and mostly too deep. We count that as a miss. It gave no value for 4 more, which may be the harder ones. The tests of the method as it's run here weren't blind: the calculation, and our rules for which values count, were refined after results on those cases had been seen, though nothing was fitted to them. Localised holes have come out over 1 eV too deep, which for Li in MgO is over 150% of the measured depth."}, "values": {"host_band_gap_eV": 2.38, "stable_charges": [0, -1], "further_charges_may_be_stable": true, "transition_levels": [{"charges": "0/-1", "above_valence_band_eV": 0.25, "below_conduction_band_eV": 2.13}], "capture_of_a_carrier": {"charge_before": 0, "captures": "electron", "zero_phonon_line_eV": 2.13, "relaxation_energy_eV": 0.26, "mean_phonon_energy_meV": 27, "huang_rhys_factor": 9.5, "classical_barrier_to_nonradiative_capture_eV": 3.38, "emission_peak_if_radiative_eV": 1.87, "emission_width_at_300_K_eV": 0.28}}}}, "agreement": "The functionals r²SCAN, HSE06 and DD-RSH-CAM agree that this defect can turn negative (an acceptor level), and that it is stable at a charge of 0 and −1. A level counts here however deep it is, and needn't dope the crystal. Further charges may be stable in each. The one level that can be compared is (0/−1): r²SCAN and DD-RSH-CAM put it 13% and 11% of the way up their gaps, and differ by 2% of the gap. Levels that aren't settled in HSE06 are left out of this comparison, and may differ more. These results aren't independent: the hybrids start from r²SCAN's structures and spins, or from each other's, and try no other charge, and r²SCAN takes HSE06's band edges.", "formation_energy_from_the_elements_in_mid_gap": {"about": "The guest comes from its element at 0 K, and any atom that it replaces returns to its own, so no compound limits their chemical potentials. The Fermi level is in the middle of HSE06's gap, and each method has its own lowest charge there. The elements have r²SCAN's structures and magnetic orders in each method, but for weak moments and moves worth under 0.05 eV, and any change that r²SCAN found in a larger supercell is added in each. Unless it's noted otherwise, the r²SCAN and rev-vdW-DF2 values are VASP's, shifted by our DFT code's difference from it on single points in r²SCAN. The HSE06 value comes from the same code and supercells as its levels, with no dispersion forces. The rev-vdW-DF2 value comes from single points in VASP on r²SCAN's structures and spins, at each charge within 0.5 eV of the lowest in r²SCAN. HSE06's and rev-vdW-DF2's formation energies haven't been checked against measurements.", "r²SCAN": {"program": "VASP, shifted towards our DFT code", "charge": -1, "energy_eV": 0.3}, "HSE06": {"no_value": "It isn't settled in this method."}, "rev-vdW-DF2": {"program": "VASP, shifted towards our DFT code", "charge": -1, "energy_eV": 0.37}, "agreement": {"on_the_sign": "they agree", "spread_eV": 0.07, "spread_as_percent_of_the_mean_size": 21}}, "explaining_quantities": {"about": "These are for the first supercell, and the charges that came out stable, except those whose energy is only an estimate. Each functional relaxes from the last one's structure, and stops once it's predicted to gain under 8 meV more (16 in r²SCAN, after its first step), so distances may be a few hundredths of an Å off its own minimum, or still the last one's. One k-point can split bonds that should be equal, by as much as 6% for a soft centre in a narrow gap, and so a splitting of that size doesn't show a real distortion. A guest's move off its site may be false too. Orbitals are Kohn–Sham ones at the supercell's one k-point, which misses the band edges, and count from that functional's own valence-band top with no correction for the cell's charge, so they aren't transition levels. The nearest atoms needn't all be bonded.", "host_band_edges_on_r²SCAN's_structure_with_the_mean_potentials_aligned": {"r²SCAN": {"valence_band_top_eV": 0.0, "conduction_band_bottom_eV": 1.92}, "HSE06": {"valence_band_top_eV": -0.27, "conduction_band_bottom_eV": 2.0}}, "host_static_permittivity_in_r²SCAN_principal_values": [10.9, 10.9, 11.0], "r²SCAN": {"moments_and_shares": "within VASP's atomic spheres", "nearest_atoms_of_the_replaced_atom_Å": {"P": [2.39, 2.39, 2.39, 2.39]}, "by_charge": {"0": {"nearest_atoms_Å": {"P": [2.71, 2.73, 2.73, 2.8]}, "guest_off_its_site_Å": 0.32, "largest_move_of_a_host_atom_Å": 0.71, "percent_of_the_trapped_carrier_on_the_guest": 8}, "-1": {"nearest_atoms_Å": {"P": [2.71, 2.71, 2.71, 2.71]}, "guest_off_its_site_Å": 0.03, "largest_move_of_a_host_atom_Å": 0.33, "the_cell's_moment_μB": 0, "highest_filled_orbital": {"eV": -0.13, "percent_on_the_guest": 6}, "lowest_empty_orbital": {"eV": 2.23, "percent_on_the_guest": 1}}}}, "HSE06": {"moments_and_shares": "Hirshfeld's and Voronoi's, in our DFT code", "nearest_atoms_of_the_replaced_atom_Å": {"P": [2.39, 2.39, 2.39, 2.39]}, "by_charge": {"-1": {"is_settled": false, "nearest_atoms_Å": {"P": [2.7, 2.7, 2.7, 2.71]}, "guest_off_its_site_Å": 0.02, "largest_move_of_a_host_atom_Å": 0.32, "the_cell's_moment_μB": 0, "highest_filled_orbital": {"eV": -0.2, "percent_on_the_guest": 5}, "lowest_empty_orbital": {"eV": 2.62, "percent_on_the_guest": 1}}}}, "DD-RSH-CAM": {"moments_and_shares": "Hirshfeld's and Voronoi's, in our DFT code", "nearest_atoms_of_the_replaced_atom_Å": {"P": [2.39, 2.39, 2.39, 2.39]}, "by_charge": {"0": {"nearest_atoms_Å": {"P": [2.7, 2.72, 2.72, 2.77]}, "guest_off_its_site_Å": 0.29, "largest_move_of_a_host_atom_Å": 0.66, "the_cell's_moment_μB": 1, "moment_on_the_guest_μB": 0.07, "highest_filled_orbital": {"eV": -0.32, "percent_on_the_guest": 3}, "lowest_empty_orbital": {"eV": 0.52, "percent_on_the_guest": 7}}, "-1": {"nearest_atoms_Å": {"P": [2.69, 2.69, 2.7, 2.7]}, "guest_off_its_site_Å": 0.02, "largest_move_of_a_host_atom_Å": 0.32, "the_cell's_moment_μB": 0, "highest_filled_orbital": {"eV": -0.2, "percent_on_the_guest": 4}, "lowest_empty_orbital": {"eV": 2.73, "percent_on_the_guest": 1}}}}}, "structure": {"host": {"relaxed_in": "r²SCAN", "relaxed_by": "our DFT code", "cell": {"a": 4.016, "c": 5.694}, "sites": [["In", "1a", 0, 0, 0], ["Al", "1c", 0.5, 0.5, 0.5], ["P", "2g", 0, 0.5, 0.2724]], "starting_structure": "a calculated one, made by putting other elements into a structure from the Materials Project or the Crystallography Open Database and relaxing it with the learned potential PET-OMat"}, "defect_in_r²SCAN": {"supercell_vectors_Å": [[-4.016, -8.033, -5.694], [4.016, -8.033, 5.694], [-8.033, 4.016, 5.694]], "the_16_nearest_atoms_from_the_guest_by_charge_Å": {"0": [["P", -0.02, -2.45, 1.16], ["P", 2.17, -0.17, -1.65], ["P", -2.2, -0.16, -1.61], ["P", -0.04, 2.42, 1.42], ["In", 2.12, 1.88, 2.68], ["In", -2.2, 1.87, 2.68], ["In", 2.02, -2.26, 2.58], ["In", -2.05, -2.25, 2.61], ["Al", -0.04, 4.0, -0.34], ["Al", 4.04, -0.18, -0.29], ["Al", -4.12, -0.19, -0.32], ["In", 2.02, 1.82, -3.15], ["In", -2.06, 1.8, -3.16], ["Al", 0.01, -4.27, -0.26], ["In", -2.03, -2.14, -3.11], ["In", 1.99, -2.18, -3.11]], "-1": [["P", 0.01, -2.26, 1.5], ["P", 0.0, 2.27, 1.47], ["P", -2.29, 0.01, -1.45], ["P", 2.3, 0.03, -1.44], ["In", 2.05, -2.0, -2.86], ["Al", 0.02, -4.04, 0.05], ["Al", -0.03, 4.07, 0.04], ["In", -2.08, -2.01, -2.87], ["In", 2.05, 2.05, -2.87], ["In", -2.07, 2.03, -2.87], ["In", -2.03, -2.03, 2.91], ["In", 2.04, -2.04, 2.9], ["In", -2.03, 2.08, 2.89], ["In", 2.02, 2.08, 2.9], ["Al", 4.11, 0.04, 0.01], ["Al", -4.11, 0.0, -0.03]]}}}, "notes": {"on all the methods": ["Charges from +1 to −1 were calculated, in a supercell of 48 atoms whose images lie 10.6 Å apart. There, at one mean-value k-point, away from Γ, VASP relaxed 28 defect structures with PBEsol, and then, with r²SCAN, the best at each charge that the defect held. A relaxation stops, often at its first step in the second functional, once it is predicted to gain under 4 meV more in the first or 8 meV in the second (16 after its first step), and that gain is counted. One that runs out of steps may have up to 50 meV left. The size correction (after Kumagai and Oba) uses a static permittivity of 10.9 to 11.0 by axis. Of the structures in PBEsol, 16 began from random distortions, at charges of 0 and −1. Where PBEsol left other forms near the best there, the lowest few were relaxed in r²SCAN too. Last, two in PBEsol began from the best structure of a nearby charge. That stage found no clearly lower state that is counted.", "Only the nearest neighbours are listed, so longer bonds may be left out.", "Every value leaves out spin–orbit coupling, which in r²SCAN narrows the host's gap by 0.05 eV (3%).", "The host was relaxed with its symmetry kept. On a coarser k-mesh that both codes took, VASP's gap with the supercell's PAW files differs from our DFT code's in HSE06 by +0.003 eV (+0.1%), and in DD-RSH-CAM by +0.011 eV (+0.5%).", "DD-RSH-CAM's share of exact exchange comes from the electronic permittivity in r²SCAN, and wasn't made self-consistent. Fitted to the screening in the random-phase approximation on r²SCAN's bands, its inverse range is 1.22 Å⁻¹.", "The search can still miss a lower structure. In 91 settled defects of a random sample, twelve further random starting structures at each charge that they held lowered the least energy at some Fermi level by over 0.1 eV in 11, in r²SCAN's first supercell. The median of those falls was 0.4 eV (17% of the gap), and the largest 1.9 eV. Counting unstable charges too, 27 of 424 states fell by over 0.1 eV. This record's values include no such further random structures.", "To scale any error here, 0.1 eV is 4.4% of this crystal's gap in HSE06. The tests and other runs of ours that the methods' notes cite mostly used earlier builds of the programs."], "on r²SCAN": ["Aligned by the mean electrostatic potential, HSE06's valence-band top lies 0.27 eV below r²SCAN's, and its conduction-band bottom 0.08 eV above r²SCAN's, whose gap is 1.92 eV with the supercell's settings. Unless it is said below, a deep level stays put while those edges move, so its depth changes by that edge's shift.", "With r²SCAN, VASP also relaxed the states that are stable or nearly so in a larger supercell, of 96 atoms whose images lie 13.9 Å apart, and corrected them likewise. That changed their energies by −0.03 eV at 0, +0.01 eV at 0 with the hole trapped and +0.01 eV at −1. The results include those changes, while the structures are the first cell's. Any other charge takes the change of the nearest one that was repeated without a trapped carrier. Counting from the valence-band top, the first cell alone gave (0/−1) at 0.30 eV.", "At the level (0/−1) the hole is localised on a single P (one with 1 Al, 1 Ca and 2 In neighbours), though it is at the point of spreading. Its energy is taken from the orbital that it empties, in the distorted cell with that orbital filled, since r²SCAN would spread it out, and moves with the valence-band top from r²SCAN to HSE06. It isn't known whether the defect can turn positive, since no starting structure put a second hole into the first one's distortion.", "At a charge of −1, it has 4 P at 2.71 Å, where Al had 4 P at 2.39 Å. At a charge of 0 the defect has the localised hole. 47% of its orbital is on one P, with 8% on one Ca and 6% on another P nearby. The first P's bond to Al, of 2.30 Å, lengthens by 0.07 Å, its 2 bonds to In, of 2.48 Å, lengthen by 0.08 Å, and its bond to Ca, of 2.71 Å, lengthens by 0.10 Å. The P moves 0.31 Å relative to those neighbours.", "These energies put the crystal 14 meV per atom above its competing phases of other formulas, which is within the functional's error, so it is taken as level with them, which narrows the chemical potentials' range or fixes them.", "The following capture's numbers are only for information, and aren't settled, since the carrier is loosely trapped, and in an earlier test in GaN such a one's emission came out 0.8 eV too low, or 23% of its gap. At a charge of 0 the defect can capture an electron from the conduction-band bottom, which frees 1.96 eV. Its luminescence isn't settled, since its relaxation energy depends too much on the supercell, so these numbers are only for information. The atoms then move, by 4.5 amu^½ Å in mass-weighted distance, and give 0.22 eV to phonons, so the emission peaks at 1.74 eV. That relaxation includes its change of −0.29 eV from the first supercell to the larger one in r²SCAN. Of the first supercell's 0.51 eV, 0.08 eV is the correction for the cell's size, mostly for the ions' polarisation beyond it. The motion and its forces are only those within the cell. By the forces that set off that motion, the phonons' mean energy is 29 meV, and so the Huang–Rhys factor is 7.6. That makes the band 0.19 eV wide at half its height in the cold, and 0.27 eV at 300 K. The two states' parabolas cross 3.4 eV up, which is the classical barrier to capture without light. Any error in HSE06's gap passes into these energies.", "The supercell's shape and volume were held, and the strain around this Ca reaches its images, so the formation energies may be too high or too low.", "In GaN, two holes that spread as far over their neighbours as this one still came out about 0.2 eV too deep, or 6% of its gap, in the larger supercell.", "The chemical potentials rest on energies at 0 K in r²SCAN, by our DFT code, of the elements, the host and any competing phases, each relaxed within its symmetry and searched for lower magnetic states in small cells. Those phases were picked from lists of known and predicted crystals by earlier calculations and learned potentials' estimates, so one may have been missed. Unmeasured cells that seem to be only the host with a little of the guest weren't counted."], "on HSE06": ["Our DFT code then relaxed the perfect cell and four of the defect's structures in HSE06, on the same lattice. The perfect cell's atoms hardly moved. The valence-band top and the gap of 2.27 eV are HSE06's by our DFT code for the crystal's own cell, whose atoms were relaxed likewise, but on a k-mesh and with its symmetry kept. That hardly changed the gap.", "At each structure's end our DFT code searched for a lower electronic state, with the net spin free. The atoms were held in that search, so it can miss a state that is lower only once they have moved. For the states that count it found none more than 0.03 eV lower.", "With r²SCAN, VASP also relaxed the states that are stable or nearly so in a larger supercell, of 96 atoms whose images lie 13.9 Å apart, and corrected them likewise. That changed their energies by +0.01 eV at 0 and +0.01 eV at −1. HSE06 wasn't run in that cell, and its energies at those charges are given the same changes. Any other charge takes the change of the nearest one that was repeated without a trapped carrier. Where its own hole is spread and not trapped, that state takes the change of the one without it.", "As the Fermi level rises through the gap, the defect's charge goes from 0 to −1. (0/−1) isn't settled: at a charge of 0, the study in r²SCAN, with self-interaction taken out, traps its hole, and the hybrid binds it less than that study does, and by under 0.6 eV if at all, starting from a structure from that study. It isn't known whether the defect can turn positive.", "Counting from the valence-band top, the study from r²SCAN's energies, in the same gap, has (0/−1) at 0.30 eV. That study's energy at a charge of 0 isn't plain r²SCAN's, whose self-interaction tends to spread a carrier. The trapped hole's energy is taken from its orbital, as calculated in the same structure without that carrier.", "At a charge of −1, it has 4 P at 2.70 Å, where Al had 4 P at 2.39 Å.", "The defect's own relaxation in HSE06 gained 0.00 eV at −1. With self-interaction taken out, the study in r²SCAN traps a hole 0.30 eV from the valence-band top, at a charge of 0. Methods can differ by half an eV or more on such a carrier, even on one structure.", "These further numbers aren't settled. A state at a charge of 0 isn't counted, since a carrier is bound less than in r²SCAN with its self-interaction taken out. A state at a charge of +1 isn't counted, since a carrier is held only weakly or loosely, and a distortion that wasn't calculated might trap it. If they are counted, then by HSE06's own states, at +1, 0 and −1, (0/−1) lies 0.14 eV above the valence-band top, and the uncounted state at a charge of +1 misses being stable by 0.19 eV. The energy of so spread a hole depends on the cell. At its one k-point, the perfect crystal's highest filled level lies 0.41 eV below the valence-band top, and the hole gains up to 0.12 eV by exchange with itself.", "No starting structure put a second hole into the first one's distortion, so a state with two may lie lower than any here, which would deepen its level or add one."], "on DD-RSH-CAM": ["Our DFT code then relaxed the perfect cell and four of the defect's structures in DD-RSH-CAM, on the same lattice. The perfect cell's atoms moved by up to 0.01 Å, which gained 0.00 eV, and the defect's structures were given the same moves beforehand. The valence-band top and the gap of 2.38 eV are DD-RSH-CAM's by our DFT code for the crystal's own cell, whose atoms were relaxed likewise, but on a k-mesh and with its symmetry kept. That hardly changed the gap. DD-RSH-CAM's share of exact exchange falls from 100% at short range to 12% at long range, which is the inverse of the crystal's electronic permittivity, and is half way between at 0.4 Å.", "At each structure's end our DFT code searched for a lower electronic state, with the net spin free. The atoms were held in that search, so it can miss a state that is lower only once they have moved. For the states that count it found none more than 0.03 eV lower.", "With r²SCAN, VASP also relaxed the states that are stable or nearly so in a larger supercell, of 96 atoms whose images lie 13.9 Å apart, and corrected them likewise. That changed their energies by +0.01 eV at 0 and +0.01 eV at −1. DD-RSH-CAM wasn't run in that cell, and its energies at those charges are given the same changes. Any other charge takes the change of the nearest one that was repeated without a trapped carrier. Where its own hole is spread and not trapped, that state takes the change of the one without it.", "As the Fermi level rises through the gap, the defect's charge goes from 0 to −1. (0/−1) lies 0.25 eV above the valence-band top and 2.13 eV below the conduction-band bottom. No positive state was found to be stable in the gap (but no starting structure put a second hole into the first one's distortion).", "Counting from the valence-band top, the study from r²SCAN's energies, in HSE06's gap of 2.3 eV, has (0/−1) at 0.30 eV. That puts (0/−1) 1.96 eV below HSE06's conduction-band bottom. That study's energy at a charge of 0 isn't plain r²SCAN's, whose self-interaction tends to spread a carrier. The trapped hole's energy is taken from its orbital, as calculated in the same structure without that carrier.", "At a charge of −1, it has 4 P at 2.70 Å, where Al had 4 P at 2.39 Å. At a charge of 0, with one unpaired electron and 42% of the atoms' spin on one P, it has 4 P at 2.70 to 2.77 Å, where Al had 4 P at 2.39 Å, and lies 0.3 Å off the site.", "The defect's own relaxation in DD-RSH-CAM gained 0.04 eV at 0 and 0.01 eV at −1. With self-interaction taken out, the study in r²SCAN traps a hole 0.30 eV from the valence-band top, at a charge of 0. Methods can differ by half an eV or more on such a carrier, even on one structure.", "At a charge of 0 the defect can capture an electron from the conduction-band bottom, which frees 2.13 eV. The atoms then move, by 3.8 amu^½ Å in mass-weighted distance, and give 0.26 eV to phonons, so the emission peaks at 1.87 eV. Of that relaxation, 0.04 eV is the correction for the cell's size, mostly for the ions' polarisation beyond it. The motion and its forces are only those within the cell. By the forces that set off that motion, the phonons' mean energy is 27 meV, and so the Huang–Rhys factor is 9.5. That makes the band 0.20 eV wide at half its height in the cold, and 0.28 eV at 300 K. The two states' parabolas cross 3.4 eV up, which is the classical barrier to capture without light. Any error in DD-RSH-CAM's gap passes into these energies. Stiff modes rule the phonons' mean energy, so the Huang–Rhys factor is a lower bound. This hybrid's light, as it's calculated here, wasn't checked against measurement.", "These further numbers aren't settled. A state at a charge of +1 isn't counted, since a carrier is held only weakly or loosely, and a distortion that wasn't calculated might trap it. If it is counted, then by DD-RSH-CAM's own states, at +1, 0 and −1, the uncounted state at a charge of +1 misses being stable by 0.09 eV. The energy of so spread a hole depends on the cell. At its one k-point, the perfect crystal's highest filled level lies 0.41 eV below the valence-band top, and the hole gains up to 0.21 eV by exchange with itself.", "The search can miss holes that are trapped on separate anions, and the hybrid was given a further start for them only where its notes say so, on one choice of atoms. So a state with several holes may lie lower than any here, by some tenths of an eV or more, which would move or add levels on the valence band's side."]}, "run_times": ["HSE06 single point, with a search for lower states, in our DFT code (48 atoms): 66 s on 8 vCPUs (AMD EPYC).", "HSE06 relaxation, with a search for lower states, in our DFT code, 5 runs (48 atoms): 31 to 514 s each on 8 vCPUs (AMD EPYC, Intel Xeon).", "HSE06 band edges of the host in our DFT code (4 atoms): 3 s on 16 vCPUs (AMD EPYC).", "HSE06 relaxation of the host's own cell in our DFT code (4 atoms): 10 s on 8 vCPUs (Intel Xeon).", "HSE06 band edges of the host in our DFT code (4 atoms): 5 s on 8 vCPUs (AMD EPYC).", "DD-RSH-CAM single point, with a search for lower states, in our DFT code, 2 runs (48 atoms): 52 to 85 s each on 8 vCPUs (AMD EPYC).", "DD-RSH-CAM relaxation, with a search for lower states, in our DFT code, 5 runs (48 atoms): 56 to 316 s each on 8 vCPUs (AMD EPYC, Intel Xeon).", "DD-RSH-CAM band edges of the host in our DFT code (4 atoms): 5 s on 16 vCPUs (AMD EPYC).", "DD-RSH-CAM relaxation of the host's own cell in our DFT code (4 atoms): 28 s on 8 vCPUs (Intel Xeon).", "DD-RSH-CAM band edges of the host in our DFT code (4 atoms): 12 s on 8 vCPUs (Intel Xeon).", "HSE06 single point of a reference in our DFT code, 2 runs (1 atoms): 11 to 12 s each on 8 vCPUs (AMD EPYC).", "r²SCAN single point, with a search for lower states, in our DFT code, 3 runs (48 atoms): 45 to 82 s each on 8 vCPUs (Intel Xeon).", "r²SCAN single point of a reference in our DFT code, 2 runs (1 atoms): 4 to 7 s each on 8 vCPUs (AMD EPYC, Intel Xeon)."]}